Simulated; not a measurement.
{"formula": "TlCuZrTeS2", "space_group": "Cmcm", "property": "plasma frequency and Fermi velocity", "method": {"name": "r²SCAN+rVV10", "program": "The DFT code and BoltzTraP2 26.3.1", "known_error": "In our tests on 28 metals, its plasma frequencies missed the measured ones by 13% in the median and were mostly too high, most of all in the magnets Fe and FeSn, at 1.7 and 2.6 times the measured."}, "notes": ["BoltzTraP2 interpolated the bands from 339 irreducible k-points. The sums over the Fermi surface are at 300 K, without spin–orbit coupling. The plasma frequency is Drude's, unscreened. All electrons are taken to have one mean free path λ, which isn't calculated. Correlations that make electrons heavier are left out.", "The remaining notes are on the crystal's structure and ground state.", "r²SCAN+rVV10 puts Cu's and Ag's filled d levels too high, so such a compound's gap is typically 0.6 to 1.1 eV too narrow, and can close."], "caution": "Some of these results are doubtful; see the notes after them.", "values": {"plasma_frequency_eV": 0.82, "rms_fermi_velocity_1e5_m_per_s": 2.89, "resistivity_times_mean_free_path_1e-16_ohm_m2": 225, "lowest_plasma_frequency_eV": 0.28, "highest_plasma_frequency_eV": 1.05, "resistivity_times_mean_free_path_along_best_axis_1e-16_ohm_m2": 155, "resistivity_times_mean_free_path_along_worst_axis_1e-16_ohm_m2": null}, "structure": {"cell": {"a": 3.801, "b": 15.16, "c": 10.348}, "sites": [["Tl", "4c", 0, 0.2197, 0.25], ["Cu", "4c", 0, 0.5266, 0.25], ["Zr", "4a", 0, 0, 0], ["Te", "4c", 0, 0.9098, 0.25], ["S", "8f", 0, 0.3924, 0.5651]], "relaxed_in": "r²SCAN+rVV10", "starting_structure": "a calculated one from the Open Quantum Materials Database"}, "ground_state": {"method": "r²SCAN+rVV10", "program": "dft", "energy_above_hull_meV_per_atom": 48, "magnetic_order": "none"}, "notes_on_the_results": {"notes": ["The plasma frequency is 1.05 eV along a, 0.92 along c and 0.28 along b, with a root mean square of 0.82. On their own k-mesh, these sums have 0.077 states per eV and atom at the Fermi level.", "The resistivity times λ is 155 × 10⁻¹⁶ Ω m² along a, 161 along c and 1500 along b, with a harmonic mean of 225. A product of over 999 isn't given as a value, since it is only rough, and the k-mesh's noise can make it far too low.", "In this method it has few carriers, whose number rests on a slight overlap of the bands, so these figures are only rough."]}, "run_times": {"this_property": ["r²SCAN+rVV10 single point with band energies, 5 runs (12 atoms, 160 k-points): from 11 s (bands at 339 k-points) to 41 s (bands at 320 k-points) on 16 vCPUs, summing to 99 s.", "BoltzTraP2, band interpolation and Boltzmann transport, 3 runs (12 atoms, 3 bands): from 2 s (64 irreducible k-points) to 2 s (339 irreducible k-points) on 4 vCPUs (Intel Xeon), summing to 6 s.", "Together these used 27 vCPU-minutes."]}}